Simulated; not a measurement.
{"formula": "AgAlS2", "space_group": "I-42d", "property": "the gap in a hybrid made for molecules, with unscreened exchange at long range", "method": {"name": "a long-range corrected hybrid, starting from the crystal as relaxed in r²SCAN", "program": "dft", "settings": {"hybrid": "LC-wPBE"}, "run_in": "LC-ωPBE", "as_run": ["The DFT code calculated the crystal as relaxed in r²SCAN, with no atom moved, in LC-ωPBE, which has no exact exchange at short range and 100% at long range, on PBE."], "in_general": "CAM-B3LYP (Yanai et al., 2004) and LC-ωPBE (Vydrov and Scuseria, 2006) lack a crystal's screening. Spin–orbit coupling and zero-point motion are left out. Allowing for those, in our tests CAM-B3LYP's gaps were 1 to 3 eV too wide in semiconductors and main-group oxides, and LC-ωPBE's 4 to 5, reaching 5 and 7 with partly filled d shells. CAM-B3LYP was within about 1 eV in alkali halides and alkaline-earth fluorides. The DFT code gives the levels and the moments. Our own scripts find the band edges, taking levels between the k-mesh's points from a like hybrid of shorter range."}, "notes": ["The DFT code calculated the crystal as relaxed in r²SCAN, with no atom moved, in LC-ωPBE, which has no exact exchange at short range and 100% at long range, on PBE."], "values": {"band_gap_by_LC-ωPBE_in_eV": 8.2}, "structure": {"cell": {"a": 5.732, "c": 10.34}, "sites": [["Ag", "4a", 0, 0, 0], ["Al", "4b", 0, 0, 0.5], ["S", "8d", 0.2953, 0.25, 0.125]], "relaxed_in": "r²SCAN", "starting_structure": "a measured one from the Crystallography Open Database"}, "notes_on_the_results": {"notes": ["Band gap (LC-ωPBE): 8.20 eV, direct, at Γ. r²SCAN's own gap is 2.50 eV, from a point near k = (0.57, 0, 0) to Γ, and its least direct gap is 2.52 eV. Here k is in the reciprocal axes of the conventional cell."]}, "run_times": {"this_calculation": ["LC-ωPBE single point (8 atoms, 75 k-points): 17 s on 16 vCPUs (AMD EPYC).", "The DFT code, double-range-separated hybrid single point with band energies (8 atoms, 75 k-points, bands at 5 k-points): 35 s on 16 vCPUs (AMD EPYC).", "Together these used 14 vCPU-minutes."]}}